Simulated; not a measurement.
{"film": "Ir", "face": "Ir(100)", "precursor": "Ir(EtCp)(cod)", "co_reactants": ["H2O"], "abbreviations": {"EtCpH": "1-ethylcyclopentadiene, C7H10", "EtCp": "ethylcyclopentadienyl, C7H9", "cod": "1,5-cyclooctadiene, C8H12"}, "about": "A calculated cycle of thermal atomic layer deposition (ALD), in growth on one face of the film itself, so it says nothing of nucleation on another material. Its values are calculated, and use a measurement only where they say so. The precursor and the process may never have been tried, and volatility wasn't calculated. * marks an adsorbed species, (g) a gas and (s) a solid. Formulas show which atoms are joined, and no multiple bonds.", "caveat": "In rev-vdW-DF2's tests of this slab with Cl, CO and an adatom, a finer k-mesh than the energies' moved an energy of adsorption by up to 0.009 eV (0.5%), a wider cell (where the site was the same) by 0.02 eV (0.9%), and more held layers by 0.06 eV (3.3%), where the percentages are of those energies' mean size. This face is as it was cut. A real clean Ir(100) takes on a denser, nearly hexagonal top layer, which many adsorbates undo, and which wasn't calculated.", "series": ["Thermal ALD on Ir(100) with H2O, in which the metal's precursor changes", "Thermal ALD on Ir(100) from Ir(EtCp)(cod), in which the co-reactant changes", "Thermal ALD from Ir(EtCp)(cod) and H2O, in which the film or its face changes"], "conditions": "Ir(EtCp)(cod) at 10 Pa for 2 s, then H2O at 100 Pa for 10 s, each followed by 5 s in vacuum.", "method": {"slab": "The slab was cut from the crystal at rev-vdW-DF2's lattice (a = 3.859 Å), and is 7.7 Å thick, with its lowest 60% of atoms held. In rev-vdW-DF2 its surface energy is 22% above that of the lowest face that was tried, (111).", "dft": "Plane-wave PAW DFT in our DFT code. Each adsorbed fragment and each step was calculated alone on a slab about 11 to 14 Å wide. Learned potentials proposed poses and paths, and rev-vdW-DF2 gave the structures and the adsorbates' harmonic vibrations. r²SCAN+rVV10, optB88-vdW and RPBE are single points on those. optB88-vdW is close kin to rev-vdW-DF2, so their agreement shows little. RPBE has no dispersion, and can leave a molecule unbound on those structures, which acts as a false barrier to its landing, so its kinetics means little for bulky precursors.", "network": "The steps were listed by rule: the loss of each ligand, the scissions of small fragments, chosen transfers of H and of ligands, and the ways to volatile products. A step outside that list may be faster. A metal complex or silane that any of our cycles doses is taken only in the pose in which it lands, even where a step makes it on the face. Some have a form that is lower by 0.2 to about 2 eV, so such a step can be far too slow. A larger ligand breaks down only by the one or two routes that a rough search with the learned potential PET-MAD found easiest, and takes H in one order. That choice matters: for one Ru precursor, adding other cycles' carbon fragments cut the growth 7 to 600 times, and the precursor's own deposition thousands of times.", "rates": "Harmonic transition-state theory, on the adsorbates' own modes less a saddle's lowest, with those under 50 cm⁻¹ raised to that, and ideal gases with their full entropy. There's no tunnelling, and equivalent paths count once. Diffusion and a molecule's landing in its adsorbed state are assumed to have no barrier. An atom joins or leaves a solid, with no barrier, as a bare adatom. On a flat face a lone one usually lies well above the solid, so the last ligand may leave more easily at a real step or island. A metal atom can also do so with one of the face's O, as at a kink, and in a further run with one halogen. Either can give etching, which may or may not be real. Where DFT's layers of a compound film's own elements, or of Al or Zn, gather into islands, atoms also pass straight between those and the solids, which can speed etching as well as growth, though a step's values are a lone adatom's. Other atoms first have to leave theirs.", "simulation": "Our own mean-field rate equations, with 15 sites a nm² and nothing fitted to measurements, ran from the clean face for up to 100 cycles. Residues can go on building up for thousands, so even a growth that isn't marked as still changing may later fall, or stop. By-products never return, one with a metal, Si or B but no C or H leaves no faster than its vapour pressure in that functional allows (where it isn't also a reactant, and the calculated solids and 100 Pa of O2 can make it up; RPBE's is often many powers of ten above the others', and can give false etching), and the face keeps its structure. In a cycle, residues stay on top and block the face, and a solid that their chemical potentials favour is only noted. The precursor was also run by itself, on the steps that all its cycles on this face share, and once more with its metal's carbides, nitrides, oxides and phosphides free to grow and one atomic layer of the film within reach. Any carbon of its own can also become graphite, with no barrier, in a third such run, and in no other. In those three its own O, and its N except on a nitride, are crowded as its other fragments are. No other solid has a surface of its own, so the model can miss the growth of an oxide that ends a real window. The cycles ended sooner only where they repeated exactly, or were very slow to integrate. Any others are marked as still changing if their deposit varied by over 5% plus 0.005 atoms a nm² in the last 30, unless they swing. A swing's mean can depend on the time steps. Bare foreign adatoms that are under 1e-20 a site name no solid, unless the face also holds islands of them, or bare carbon chains.", "crowding": "A fragment's binding weakens as in DFT's layers of it, or of one with the same two or more atoms other than H, and steeply beyond the densest, which a small cell can make too sharp for a large ligand. Any other, and NH3, is raised by the layer's spreading pressure times its van der Waals footprint, and if it's volatile by at most its binding. Any attraction in DFT's layers is left out, unless single atoms gather into islands. A gas with a calculated vapour pressure counts as volatile above 1e-4 Pa, a sharp switch that can itself start or stop the growth. Only this cycle's own layers lend their curves, so another cycle on this face may crowd the same fragment differently. A molecule that may lie on top of the layer takes almost no room, so one that evaporates slowly can pile up past a layer. A metal complex's saddle is raised as its reactants are, and any other by the mean of its two sides. There are no hydrogen bonds between unlike species, so NH3 and H2O are hindered too much. In 5678 of our rev-vdW-DF2 calculations of a fragment or a saddle in a layer of another, made after this rule was chosen, the mean rise was 0.52 eV, and 0.80 eV by this rule, whose mean error was 0.50 eV (77% of the rises' mean size). 40% of those layers were of O, CO, Cl or F, and 75% on pure metals. A full layer can jam, since a step's products need their whole size in it, which can give a false lack of growth. Growth can be very sensitive to those sizes: making one residue 7% smaller cut one cycle's a hundredfold, and giving fragments that differ only in H their own sizes, in place of one, moved some onsets by over 200 K, in several functionals alike. The model also assumes that H crowds only H, that bare metal atoms crowd only each other, that a co-reactant's own O, N, halogen, Si, B, Al or Zn species crowd only each other (but for O beside a halide or oxide precursor), and that all the rest crowd each other. In DFT's layers those groups do crowd each other. The assumption stands in for a real layer's defects and for reactions on top of it, so the groups' amounts can add up to more than a real face holds. One further run has a single group. Where a layer was calculated in two cells, and its lone fragment binds more strongly in the wider one than in the narrower, that gain is left out, as is any smaller repulsion."}, "checks_against_measurements": ["This model missed our pass mark against published processes (70% of each outcome right, and temperatures within 50 K, better than guessing their median and 75% in order). So did an earlier version, whose cases guided its changes. It ran at its own doses, on flat faces, and is fitted to no case, but wasn't built blind to any. Growth counted, self-limited or not, at any temperature that the paper tried, unless one foreign solid stayed favoured. The figures are rev-vdW-DF2's. Its new cases are too few for a pass. Of 6 processes that grew the metal, it grew it in 3, but all of those are just old cases with one more dose. In 6 that grew an oxide or a nitride, it grew no metal, but nothing else either. For 7 precursors, its temperatures of decomposition were a mean 219 K from the published ones (42% of the absolute temperature; +162 K with its sign), or 120 K (23%; +40 K) if their carbon can become graphite, against 85 K for guessing their median. Many of the published ones are only upper bounds, and one is disputed. On the old cases, which are no test of the changes, it grew the metal in 19 of the 24 that did (RPBE in 4, and rev-vdW-DF2 in 2 if every adsorbate crowds every other), and wrongly in 3 of the 11 that didn't. It was off by 78 K (16%; +58 K) in 18 lowest reported temperatures of growth, against 47 K for guessing, and by 267 K (50%; +255 K) in 8 of decomposition, or 126 K (24%; +37 K) with graphite, against 86 K. Temperatures outside 50 to 650 °C count as those ends, and without graphite 9 of the 15 precursors didn't decompose below 650 °C. Most of the processes that grew the metal burn the ligands of Ru, Rh or Ir, and none confirms the model's growth from a chloride, or of a silicide or an aluminide.", "The model also missed our pass mark on published processes for Co, Cu, Ni, Pt, W and four nitrides, with no silicide or aluminide among them. They were listed beforehand, but the model was then changed after runs on closely related cycles, and a few weren't calculated. In rev-vdW-DF2 it grew the metal in 13 of 15 that did (7 if every adsorbate crowds every other, and 4 in RPBE), though two of those were only a Cu precursor's own decomposition. The count stayed at 13 until more of nitrogen's steps were added, which made it 14, but that came after these results had been seen, so the gain is no test. It grew the metal in just 2 of 12 more that had been set aside as poorer tests. It grew a conducting nitride in 2 of 10 that did, and only from 450 °C. Of 28 that gave an oxide, another nitride or nothing, it wrongly grew the conductor in 11 (4 with that crowding), and nothing in 14. With O₂ or O₃ as the only co-reactant, all 12 processes of Co, Cu, Ni and W really gave oxides, but it gave the metal in 7. It was off by a mean 122 K (23% of the absolute temperature; +89 K with its sign) in 11 lowest reported temperatures of growth, most of all on the nitrides, against 79 K for guessing their median. In 11 temperatures of decomposition, many only bounds and none on Cu or Ni, it was off by 264 K (51%; +264 K), or 135 K (26%; +84 K) with graphite, against 66 K. Those figures count as 650 °C the 2 that didn't grow below that, and the 7 that didn't decompose (1 with graphite).", "Against the tabulated enthalpies of 26 whole reactions of 12 precursors (halides, carbonyls and RuO₄), for each molecule of precursor, the mean absolute error was 1.57 eV (47% of the mean size) in rev-vdW-DF2, 1.59 (47%) in r²SCAN+rVV10, 1.94 (57%) in optB88-vdW and 1.76 (52%) in RPBE. Every one was too far uphill in every method, so the methods' spread doesn't show this error. VASP repeated three of them in all but RPBE, and was a further 0.05 to 0.36 eV uphill (2% to 13% of the error). In rev-vdW-DF2, 93 differences between them of over 0.3 eV (5.1 on average) were 15% off, and 95% had the right sign. So rev-vdW-DF2 missed our pass mark (0.5 eV and 15%). For 3 that burn two precursors' ligands, the mean absolute error was 5.53 eV (8.9% of the mean size) in rev-vdW-DF2, 4.46 (7.1%) in r²SCAN+rVV10, 5.67 (9.1%) in optB88-vdW and 4.88 (7.8%) in RPBE. So rev-vdW-DF2 missed our pass mark (the same).", "Against 15 barriers of small molecules on Ru, Rh, Ir and NiAl, derived from measurements (three are those of functionals that match molecular beams, one of them RPBE), the mean absolute error was 0.41 eV (46% of the mean size) in rev-vdW-DF2, 0.50 (55%) in r²SCAN+rVV10, 0.35 (39%) in optB88-vdW and 0.16 (18%) in RPBE. On average rev-vdW-DF2 put the 7 from the gas 0.56 eV (77%) too low, the 5 splittings on the surface 0.29 eV (31%) too low and the 3 recombinations 0.28 eV (22%) too high. In rev-vdW-DF2, 29 differences between them of over 0.2 eV (0.87 on average) were 58% off, and 86% had the right sign. So rev-vdW-DF2 missed our pass mark (0.2 eV and 25%, with differences under 50% off and 85% right in sign). RPBE met it. Trends between faces are barely tested. No measured case had a halogen, a precursor or a large ligand, or was on Mo or a silicide.", "Against 9 binding energies of H, O and small molecules on Ru, Rh and Ir, derived from measurements, the mean absolute error was 0.33 eV (29% of the mean size) in rev-vdW-DF2, 0.49 (43%) in r²SCAN+rVV10, 0.33 (29%) in optB88-vdW and 0.29 (25%) in RPBE. In rev-vdW-DF2, all of them were too strong. RPBE's error is mostly that of NH₃ and two alkanes, which it binds too weakly or not at all. In rev-vdW-DF2, 7 differences between them of over 0.2 eV (0.61 on average) were 25% off, and 100% had the right sign. So rev-vdW-DF2 missed our pass mark (0.2 eV and 25%, with differences under 50% off and 85% right in sign). Trends between faces are barely tested. No measured case had a halogen, a precursor or a large ligand, or was on Mo or a compound."], "this_network": {"fragments": 93, "steps": {"with a saddle": 118, "with no saddle on their lowest proposed path": 2, "with an estimated top": 5, "dropped, since a fragment of theirs falls apart by itself": 1, "left out for want of a value": 1}, "layers": 12, "left_out": ["C2H5* → CH3* + CH2*"]}, "how_steps_are_given": "Each functional's list is the reaction energy and the barrier (electronic, in eV), and log10 of the rate constant per second at 200, 300 and 400 °C. All are for the bare face, and count from reactants that lie apart, so crowding changes them. A rate is the constant times each reactant's coverage, and a landing's is for one site at its dose's pressure. The bonds and the prefactor are rev-vdW-DF2's, and the prefactor goes with the electronic barrier at 300 °C. The lists of fastest steps rank only scissions, chosen transfers and desorption, and not additions or most other reverse steps, which may be faster.", "cycle": {"simulation": "rev-vdW-DF2's at 350 °C", "outcome": "self-limited growth", "its last cycle's balance for each Ir atom, to two figures, without traces but with side reactions, which an endless supply of gas can make huge": "Ir(EtCp)(cod)(g) + 30 H2O(g) → Ir(s) + 15 CO2(g) + 40 H2(g)", "route": "One closed route along that cycle's net flows, for one unit of Ir. Others run beside it, so its net reaction needn't be the balance.", "net": {"reaction": "Ir(EtCp)(cod)(g) + 30 H2O(g) → Ir(s) + 15 CO2(g) + 81/2 H2(g)", "electronic energy, and free energy at 200, 300 and 400 °C with each gas at 1 bar, in eV": {"rev-vdW-DF2": [14.35, -5.64, -8.3, -11.08], "r²SCAN+rVV10": [17.59, -2.4, -5.07, -7.84], "optB88-vdW": [12.7, -7.29, -9.95, -12.73], "RPBE": [12.6, -7.39, -10.06, -12.83]}, "agreement": "The functionals agree on the sign at 300 °C, where they differ by up to 4.99 eV, or 60% of its mean size.", "by_other_methods": {"about": "Enthalpy at 298 K, partly from measurement. The gases and the solid's free atoms are in each method, in Gaussians, with rev-vdW-DF2's vibrations. The atoms condense by their elements' measured enthalpies of sublimation (CRC Handbook, 2000), and a compound forms from its elements in rev-vdW-DF2. It has no spin–orbit coupling, whose lowering of a heavy atom would put deposition further downhill. No rate or simulation uses it. Against the tabulated enthalpies of 12 reductions of gaseous halides and oxides by H₂, the mean absolute error was 0.46 eV (20% of the mean size) in ωB97M-V, 0.55 (23%) in ωB97M(2) and 0.35 (15%) in CCSD(T). So ωB97M-V missed our pass mark (0.5 eV and 15%). On the 26 reactions by which the slabs' methods were checked, the mean absolute error was 0.72 eV (21% of the mean size) in ωB97M-V, 0.85 (25%) in ωB97M(2) and 0.32 (9.4%) in CCSD(T). On the 3 that burn ligands, the mean absolute error was 1.68 eV (2.7% of the mean size) in ωB97M-V, 1.68 (2.7%) in ωB97M(2) and 0.32 (2.1%) in CCSD(T) (on the 1 that gave a value). No scored case had Rh or Ir.", "enthalpy_at_25_°C_eV": {"CCSD(T)": 13.55, "ωB97M-V": 13.4, "ωB97M(2)": 13.06}}}, "doses": [{"dose": "Ir(EtCp)(cod)", "sum": "Ir(EtCp)(cod)(g) → Ir(s) + CCHCHCCCHCHC* + CCHCHCC* + 1/2 CCHCHC* + 7 H2(g)", "steps": [{"step": "Ir(EtCp)(cod)(g) → Ir(EtCp)(cod)*", "rev-vdW-DF2": [-1.81, 0.0, 3.6, 3.6, 3.5], "r²SCAN+rVV10": [-2.23, 0.0, 3.6, 3.6, 3.5], "optB88-vdW": [-1.83, 0.0, 3.6, 3.6, 3.5], "RPBE": [0.14, 0.14, -3.3, -2.9, -2.7]}, {"step": "Ir(EtCp)(cod)* → Ir(cod)* + (EtCp)*", "note": "Its top is the highest of several saddles.", "rev-vdW-DF2": [-3.97, 0.15, 11.4, 11.6, 11.8], "r²SCAN+rVV10": [-4.26, 0.09, 12.0, 12.1, 12.2], "optB88-vdW": [-3.9, 0.2, 10.8, 11.1, 11.4], "RPBE": [-3.39, 0.26, 10.3, 10.7, 11.0], "bonds_at_the_saddle": "Ir–C 2.30 Å", "log10_prefactor": 12.9}, {"step": "Ir(cod)* → Ir(cyclo[CCH2CH2CHCHCH2CH2CH])* + H*", "rev-vdW-DF2": [-0.24, 0.55, 8.3, 9.1, 9.6], "r²SCAN+rVV10": [-0.46, 0.46, 9.3, 9.9, 10.3], "optB88-vdW": [-0.04, 0.7, 6.7, 7.7, 8.4], "RPBE": [0.33, 0.92, 4.4, 5.8, 6.8], "bonds_at_the_saddle": "C–H 1.43 Å", "log10_prefactor": 13.9}, {"step": "Ir(cyclo[CCH2CH2CHCHCH2CH2CH])* → Ir* + cyclo[CCH2CH2CHCHCH2CH2CH]*", "note": "In DFT further bonds parted beyond its top.", "rev-vdW-DF2": [0.47, 2.0, 3.9, 5.3], "r²SCAN+rVV10": [0.46, 1.11, 2.6, 4.5, 5.7], "optB88-vdW": [0.44, 1.26, 1.0, 3.1, 4.6], "RPBE": [0.76, 1.67, -3.3, -0.5, 1.6], "bonds_at_the_saddle": "Ir–C 2.31 Å", "log10_prefactor": 14.2}, {"step": "cyclo[CCH2CH2CHCHCH2CH2CH]* → cyclo[CCCH2CH2CHCHCH2CH2]* + H*", "rev-vdW-DF2": [-0.8, 0.12, 12.7, 12.8, 12.8], "r²SCAN+rVV10": [-0.87, 0.08, 13.0, 13.0, 13.1], "optB88-vdW": [-0.7, 0.16, 12.2, 12.4, 12.5], "RPBE": [-0.66, 0.16, 12.2, 12.3, 12.5], "bonds_at_the_saddle": "C–H 1.45 Å", "log10_prefactor": 13.8}, {"step": "cyclo[CCCH2CH2CHCHCH2CH2]* → cyclo[CCCH2CH2CCHCH2CH2]* + H*", "rev-vdW-DF2": [-0.44, 0.19, 11.9, 12.1, 12.3], "r²SCAN+rVV10": [-0.63, 0.16, 12.3, 12.4, 12.5], "optB88-vdW": [-0.42, 0.26, 11.2, 11.6, 11.8], "RPBE": [-0.45, 0.26, 11.2, 11.5, 11.8], "bonds_at_the_saddle": "C–H 1.53 Å", "log10_prefactor": 13.8}, {"step": "cyclo[CCCH2CH2CCHCH2CH2]* → cyclo[CCCH2CH2CCCH2CH2]* + H*", "rev-vdW-DF2": [-0.57, 0.11, 12.9, 12.9, 12.9], "r²SCAN+rVV10": [-0.53, 0.2, 11.9, 12.1, 12.2], "optB88-vdW": [-0.5, 0.18, 12.1, 12.2, 12.4], "RPBE": [-0.44, 0.22, 11.7, 11.9, 12.1], "bonds_at_the_saddle": "C–H 1.46 Å", "log10_prefactor": 13.9}, {"step": "cyclo[CCCH2CH2CCCH2CH2]* → cyclo[CCCH2CH2CCCH2CH]* + H*", "rev-vdW-DF2": [-0.18, 0.83, 6.0, 7.3, 8.2], "r²SCAN+rVV10": [-0.3, 0.66, 7.8, 8.8, 9.4], "optB88-vdW": [-0.1, 0.91, 5.2, 6.6, 7.6], "RPBE": [-0.09, 0.88, 5.4, 6.8, 7.8], "bonds_at_the_saddle": "C–H 1.55 Å", "log10_prefactor": 14.6}, {"step": "cyclo[CCCH2CH2CCCH2CH]* → cyclo[CCCH2CH2CCCHCH]* + H*", "rev-vdW-DF2": [-0.14, 1.13, 3.8, 5.6, 6.9], "r²SCAN+rVV10": [-0.26, 1.06, 4.6, 6.3, 7.5], "optB88-vdW": [-0.09, 3.3, 5.2, 6.6], "RPBE": [-0.09, 1.17, 3.4, 5.3, 6.6], "bonds_at_the_saddle": "C–H 1.55 Å", "log10_prefactor": 15.6}, {"step": "cyclo[CCCH2CH2CCCHCH]* → cyclo[CCCH2CHCCCHCH]* + H*", "rev-vdW-DF2": [-0.08, 0.92, 4.6, 6.1, 7.1], "r²SCAN+rVV10": [-0.2, 0.89, 4.9, 6.3, 7.3], "optB88-vdW": [0.0, 1.01, 3.6, 5.3, 6.4], "RPBE": [0.04, 1.05, 3.3, 5.0, 6.2], "bonds_at_the_saddle": "C–H 1.35 Å", "log10_prefactor": 14.2}, {"step": "(EtCp)* → cyclo[C(CH2CH2)CHCHCHCH]* + H*", "rev-vdW-DF2": [-0.48, 0.44, 8.6, 9.1, 9.6], "r²SCAN+rVV10": [-0.63, 0.37, 9.4, 9.8, 10.1], "optB88-vdW": [-0.4, 0.55, 7.5, 8.2, 8.8], "RPBE": [-0.1, 0.78, 5.0, 6.2, 7.0], "bonds_at_the_saddle": "C–H 1.44 Å", "log10_prefactor": 13.0}, {"step": "cyclo[C(CH2CH2)CHCHCHCH]* → cyclo[C(CH2CH)CHCHCHCH]* + H*", "rev-vdW-DF2": [-0.5, 0.14, 12.5, 12.6, 12.6], "r²SCAN+rVV10": [-0.61, 0.08, 13.0, 13.1, 13.0], "optB88-vdW": [-0.41, 0.22, 11.6, 11.8, 12.0], "RPBE": [-0.41, 0.21, 11.7, 11.9, 12.1], "bonds_at_the_saddle": "C–H 1.50 Å", "log10_prefactor": 13.8}, {"step": "cyclo[CCCH2CHCCCHCH]* → CCH2CHCCCHCHC*", "rev-vdW-DF2": [-0.76, 1.25, 1.0, 3.2, 4.8], "r²SCAN+rVV10": [-0.9, 1.35, -0.1, 2.3, 4.0], "optB88-vdW": [-0.79, 1.19, 1.7, 3.8, 5.3], "RPBE": [-0.77, 1.22, 1.3, 3.5, 5.1], "bonds_at_the_saddle": "C–C 2.02 Å", "log10_prefactor": 14.2}, {"step": "cyclo[C(CH2CH)CHCHCHCH]* → cyclo[C(CH2C)CHCHCHCH]* + H*", "rev-vdW-DF2": [-0.14, 0.67, 7.3, 8.3, 9.1], "r²SCAN+rVV10": [-0.25, 0.63, 7.6, 8.6, 9.3], "optB88-vdW": [-0.1, 0.72, 6.7, 7.8, 8.7], "RPBE": [-0.1, 0.71, 6.8, 7.9, 8.7], "bonds_at_the_saddle": "C–H 1.41 Å", "log10_prefactor": 14.1}, {"step": "cyclo[C(CH2C)CHCHCHCH]* → CHCHCHCHCCH2C*", "rev-vdW-DF2": [0.38, 1.09, 1.7, 3.7, 5.1], "r²SCAN+rVV10": [0.2, 1.07, 1.9, 3.9, 5.2], "optB88-vdW": [0.49, 1.14, 1.2, 3.2, 4.7], "RPBE": [0.51, 1.13, 1.3, 3.3, 4.7], "bonds_at_the_saddle": "C–C 1.97 Å", "log10_prefactor": 13.3}, {"step": "CCH2CHCCCHCHC* → CCHCHCCCHCHC* + H*", "rev-vdW-DF2": [-0.18, 0.79, 6.2, 7.4, 8.3], "r²SCAN+rVV10": [-0.28, 0.78, 6.3, 7.5, 8.4], "optB88-vdW": [-0.1, 0.87, 5.3, 6.7, 7.7], "RPBE": [-0.06, 0.89, 5.1, 6.5, 7.5], "bonds_at_the_saddle": "C–H 1.47 Å", "log10_prefactor": 14.4}, {"step": "CHCHCHCHCCH2C* → CHCCHCHCCH2C* + H*", "rev-vdW-DF2": [-0.67, 0.13, 11.7, 11.9, 12.1], "r²SCAN+rVV10": [-0.7, 0.17, 11.3, 11.6, 11.7], "optB88-vdW": [-0.69, 0.12, 11.7, 11.9, 12.1], "RPBE": [-0.7, 0.09, 12.1, 12.2, 12.3], "bonds_at_the_saddle": "C–H 1.35 Å", "log10_prefactor": 13.0}, {"step": "CHCCHCHCCH2C* → CCH2CCHCHCC* + H*", "rev-vdW-DF2": [0.28, 0.98, 4.0, 5.6, 6.8], "r²SCAN+rVV10": [0.19, 0.97, 4.2, 5.8, 6.9], "optB88-vdW": [0.33, 1.04, 3.4, 5.1, 6.4], "RPBE": [0.34, 1.04, 3.4, 5.1, 6.4], "bonds_at_the_saddle": "C–H 1.52 Å", "log10_prefactor": 14.3}, {"step": "CCH2CCHCHCC* → CCHCHCC* + CH2C*", "rev-vdW-DF2": [0.28, 1.17, 2.2, 4.2, 5.7], "r²SCAN+rVV10": [0.21, 1.24, 1.4, 3.6, 5.2], "optB88-vdW": [0.33, 1.11, 2.7, 4.7, 6.1], "RPBE": [0.22, 1.1, 2.9, 4.9, 6.2], "bonds_at_the_saddle": "C–C 2.54 Å", "log10_prefactor": 14.5}, {"step": "CH2C* → CHC* + H*", "rev-vdW-DF2": [-0.34, 0.41, 9.7, 10.2, 10.6], "r²SCAN+rVV10": [-0.43, 0.37, 10.1, 10.6, 10.9], "optB88-vdW": [-0.3, 0.44, 9.3, 9.9, 10.4], "RPBE": [-0.23, 0.5, 8.7, 9.5, 10.0], "bonds_at_the_saddle": "C–H 1.44 Å", "log10_prefactor": 13.8}, {"step": "2 CHC* → CCHCHC*", "times": "1/2", "rev-vdW-DF2": [0.29, 1.6, -4.2, -1.2, 0.9], "r²SCAN+rVV10": [0.35, 1.71, -5.4, -2.2, 0.0], "optB88-vdW": [0.3, 1.59, -4.2, -1.2, 0.9], "RPBE": [0.27, 1.64, -4.6, -1.6, 0.6], "bonds_at_the_saddle": "C–C 2.00 Å", "log10_prefactor": 12.8}, {"step": "2 H* → H2*, with no saddle by assumption", "times": "7", "note": "Many starts of H2* fell apart as they relaxed on the learned potential PET-MAD, so the simulation lets it split and rejoin with no saddle, beside any path that has one. DFT didn't test that.", "reaction_energy_eV": {"rev-vdW-DF2": 1.24, "r²SCAN+rVV10": 1.51, "optB88-vdW": 1.13, "RPBE": 1.04}}, {"step": "H2* → H2(g)", "times": "7", "rev-vdW-DF2": [0.05, 0.05, 11.7, 11.6, 11.6], "r²SCAN+rVV10": [0.07, 0.07, 11.5, 11.5, 11.4], "optB88-vdW": [0.06, 0.06, 11.5, 11.5, 11.5], "RPBE": [-0.03, 0.0, 12.6, 12.3, 12.2], "log10_prefactor": 12.1}, {"step": "Ir* → Ir(s)", "reaction_energy_eV": {"rev-vdW-DF2": -0.85, "r²SCAN+rVV10": -0.91, "optB88-vdW": -0.74, "RPBE": -0.7}}]}, {"dose": "H2O", "sum": "CCHCHCCCHCHC* + CCHCHCC* + 1/2 CCHCHC* + 30 H2O(g) → 15 CO2(g) + 67/2 H2(g)", "steps": [{"step": "CCHCHCCCHCHC* → CHCHCCCHCHC* + C*", "rev-vdW-DF2": [-0.45, 1.45, -1.2, 1.4, 3.2], "r²SCAN+rVV10": [-0.53, 1.59, -2.7, 0.2, 2.2], "optB88-vdW": [-0.36, 1.48, -1.5, 1.2, 3.0], "RPBE": [-0.43, 1.39, -0.5, 2.0, 3.7], "bonds_at_the_saddle": "C–C 2.02 Å", "log10_prefactor": 14.2}, {"step": "CHCHCCCHCHC* → CCHCHCC* + C2H2*", "rev-vdW-DF2": [-0.05, 1.35, -0.7, 1.7, 3.4], "r²SCAN+rVV10": [-0.14, 1.39, -1.1, 1.4, 3.2], "optB88-vdW": [-0.06, 1.36, -0.9, 1.6, 3.3], "RPBE": [-0.1, 1.36, -0.9, 1.6, 3.3], "bonds_at_the_saddle": "C–C 2.02 Å", "log10_prefactor": 13.6}, {"step": "CCHCHCC* → CCHCHC* + C*", "times": "2", "rev-vdW-DF2": [-0.43, 1.38, -0.4, 2.0, 3.8], "r²SCAN+rVV10": [-0.5, 1.5, -1.7, 1.0, 2.9], "optB88-vdW": [-0.3, 1.49, -1.6, 1.1, 3.0], "RPBE": [-0.45, 1.35, -0.1, 2.3, 4.0], "bonds_at_the_saddle": "C–C 1.87 Å", "log10_prefactor": 14.2}, {"step": "CCHCHC* → 2 CHC*", "times": "5/2", "rev-vdW-DF2": [-0.29, 1.3, 0.1, 2.4, 4.0], "r²SCAN+rVV10": [-0.35, 1.35, -0.5, 1.9, 3.6], "optB88-vdW": [-0.3, 1.29, 0.2, 2.5, 4.1], "RPBE": [-0.27, 1.37, -0.6, 1.8, 3.5], "bonds_at_the_saddle": "C–C 2.00 Å", "log10_prefactor": 13.9}, {"step": "C2H2* → 2 CH*", "rev-vdW-DF2": [-0.46, 1.28, 0.3, 2.6, 4.2], "r²SCAN+rVV10": [-0.61, 1.28, 0.4, 2.7, 4.3], "optB88-vdW": [-0.34, 1.27, 0.4, 2.7, 4.3], "RPBE": [-0.44, 1.28, 0.3, 2.6, 4.2], "bonds_at_the_saddle": "C–C 2.02 Å", "log10_prefactor": 13.9}, {"step": "H2O(g) → H2O*", "times": "30", "rev-vdW-DF2": [-0.56, 0.0, 5.3, 5.2, 5.2], "r²SCAN+rVV10": [-0.72, 0.0, 5.3, 5.2, 5.2], "optB88-vdW": [-0.56, 0.0, 5.3, 5.2, 5.2], "RPBE": [-0.14, 0.0, 4.3, 4.3, 4.3]}, {"step": "CHC* → CH* + C*", "times": "5", "rev-vdW-DF2": [-0.58, 1.35, -0.8, 1.6, 3.3], "r²SCAN+rVV10": [-0.71, 1.35, -0.9, 1.6, 3.3], "optB88-vdW": [-0.47, 1.4, -1.4, 1.1, 2.9], "RPBE": [-0.56, 1.35, -0.8, 1.6, 3.3], "bonds_at_the_saddle": "C–C 1.95 Å", "log10_prefactor": 13.5}, {"step": "CO2* → CO2(g)", "times": "15", "rev-vdW-DF2": [0.3, 0.3, 13.0, 13.1, 13.1], "r²SCAN+rVV10": [0.59, 0.59, 10.5, 11.6, 12.3], "optB88-vdW": [0.24, 0.24, 13.0, 13.1, 13.1], "RPBE": [-0.64, 0.0, 13.0, 13.1, 13.1], "log10_prefactor": 15.7}, {"step": "HCO* → CO* + H*", "times": "15", "rev-vdW-DF2": [-0.87, 0.71, 7.1, 8.4, 9.3], "r²SCAN+rVV10": [-0.95, 0.84, 5.7, 7.2, 8.3], "optB88-vdW": [-0.91, 0.65, 7.7, 8.9, 9.7], "RPBE": [-1.19, 0.41, 10.3, 11.0, 11.5], "bonds_at_the_saddle": "C–H 1.17 Å", "log10_prefactor": 14.6}, {"step": "C* + H* → CH*", "times": "8", "rev-vdW-DF2": [-0.09, 0.95, 3.2, 4.9, 6.2], "r²SCAN+rVV10": [-0.01, 1.04, 2.1, 4.1, 5.5], "optB88-vdW": [-0.13, 0.96, 3.1, 4.9, 6.1], "RPBE": [-0.14, 0.94, 3.3, 5.0, 6.2], "bonds_at_the_saddle": "C–H 1.46 Å", "log10_prefactor": 13.3}, {"step": "2 H* → H2*, with no saddle by assumption", "times": "67/2", "values": "as above"}, {"step": "H2* → H2(g)", "times": "67/2", "values": "as above"}, {"step": "CO* + O* → CO2*", "times": "15", "rev-vdW-DF2": [0.86, 0.95, 2.3, 4.0, 5.2], "r²SCAN+rVV10": [0.84, 1.04, 1.4, 3.3, 4.6], "optB88-vdW": [0.95, 1.0, 1.4, 3.2, 4.5], "RPBE": [1.14, 1.14, -0.6, 1.6, 3.1], "bonds_at_the_saddle": "C–O 1.71 Å", "log10_prefactor": 12.4}, {"step": "H2O* + O* → 2 OH*", "times": "30", "rev-vdW-DF2": [-0.47, 0.0, 13.0, 13.1, 13.1], "r²SCAN+rVV10": [-0.59, 0.0, 13.0, 13.1, 13.1], "optB88-vdW": [-0.47, 0.0, 13.0, 13.1, 13.0], "RPBE": [-0.35, 0.0, 12.8, 12.4, 12.2], "bonds_at_the_saddle": "O–H 1.22 Å, H–O 1.22 Å", "log10_prefactor": 13.1}, {"step": "OH* → H* + O*", "times": "60", "rev-vdW-DF2": [0.02, 0.84, 6.2, 7.4, 8.3], "r²SCAN+rVV10": [0.02, 0.94, 5.1, 6.5, 7.5], "optB88-vdW": [0.04, 0.9, 5.6, 6.9, 7.9], "RPBE": [0.07, 0.91, 5.4, 6.8, 7.7], "bonds_at_the_saddle": "O–H 1.40 Å", "log10_prefactor": 14.8}, {"step": "CH* + O* → HCO*", "times": "15", "rev-vdW-DF2": [0.26, 0.91, 2.9, 4.6, 5.8], "r²SCAN+rVV10": [0.32, 1.0, 1.9, 3.8, 5.1], "optB88-vdW": [0.23, 0.84, 3.7, 5.2, 6.3], "RPBE": [0.28, 0.93, 2.7, 4.4, 5.7], "bonds_at_the_saddle": "C–O 1.99 Å", "log10_prefactor": 12.6}]}]}, "competing_reactions": {"fastest_steps_of_each_reactant_and_ligand": {"Ir(EtCp)(cod)*": [{"step": "Ir(EtCp)(cod)* → Ir(cod)* + (EtCp)*", "values": "as above"}, {"step": "Ir(EtCp)(cod)* → Ir(cyclo[C(CH2CH2)CHCHCHCH])(cod)* + H*", "rev-vdW-DF2": [-3.37, 8.7, 9.4, 9.9], "r²SCAN+rVV10": [-3.81, 0.41, 9.9, 10.4, 10.7], "optB88-vdW": [-3.16, 0.68, 6.9, 7.9, 8.7], "RPBE": [-1.9, 0.83, 5.3, 6.6, 7.5], "bonds_at_the_saddle": "C–H 1.44 Å", "log10_prefactor": 13.9}, {"step": "Ir(EtCp)(cod)* → Ir(cyclo[CH2CH2CHCHCH2CHCHCH])(EtCp)* + H*", "rev-vdW-DF2": [-3.32, 8.4, 9.2, 9.8], "r²SCAN+rVV10": [-3.85, 0.46, 9.3, 9.9, 10.4], "optB88-vdW": [-3.06, 0.57, 8.2, 9.0, 9.6], "RPBE": [-1.67, 0.75, 6.3, 7.4, 8.2], "bonds_at_the_saddle": "C–H 1.41 Å", "log10_prefactor": 14.0}, {"step": "Ir(EtCp)(cod)* → Ir(EtCp)(cod)(g)", "rev-vdW-DF2": [1.81, 1.81, -0.9, 2.5, 4.7], "r²SCAN+rVV10": [2.23, 2.23, -5.4, -1.3, 1.6], "optB88-vdW": [1.83, 1.83, -1.1, 2.2, 4.5], "RPBE": [-0.14, 0.0, 13.0, 13.1, 13.1], "log10_prefactor": 18.3}], "H2O*": [{"step": "H2O* + O* → 2 OH*", "values": "as above"}, {"step": "H2O* → H2O(g)", "rev-vdW-DF2": [0.56, 0.56, 9.5, 10.3, 10.9], "r²SCAN+rVV10": [0.72, 0.72, 7.8, 9.0, 9.7], "optB88-vdW": [0.56, 0.56, 9.5, 10.3, 10.9], "RPBE": [0.14, 0.14, 13.0, 13.1, 13.1], "log10_prefactor": 15.3}, {"step": "H2O* → OH* + H*", "rev-vdW-DF2": [-0.44, 0.7, 6.1, 7.1, 7.8], "r²SCAN+rVV10": [-0.57, 0.77, 5.3, 6.5, 7.2], "optB88-vdW": [-0.43, 0.71, 5.9, 7.0, 7.7], "RPBE": [-0.27, 0.77, 5.3, 6.4, 7.2], "bonds_at_the_saddle": "O–H 1.46 Å", "log10_prefactor": 13.2}], "(EtCp)*": [{"step": "(EtCp)* → cyclo[C(CH2CH2)CHCHCHCH]* + H*", "values": "as above"}], "cod*": [{"step": "cod* → cyclo[CH2CH2CHCHCH2CHCHCH]* + H*", "rev-vdW-DF2": [-0.71, 0.35, 9.4, 10.0, 10.4], "r²SCAN+rVV10": [-0.87, 0.33, 9.7, 10.2, 10.6], "optB88-vdW": [-0.64, 0.4, 8.9, 9.6, 10.0], "RPBE": [-0.58, 0.43, 8.6, 9.3, 9.8], "bonds_at_the_saddle": "C–H 1.18 Å", "log10_prefactor": 13.1}, {"step": "cod* → cyclo[CCH2CH2CHCHCH2CH2CH]* + H*", "rev-vdW-DF2": [-0.25, 0.53, 9.2, 9.9, 10.5], "r²SCAN+rVV10": [-0.43, 0.51, 9.4, 10.1, 10.6], "optB88-vdW": [-0.1, 0.6, 8.5, 9.3, 9.9], "RPBE": [-0.06, 0.6, 8.5, 9.4, 10.0], "bonds_at_the_saddle": "C–H 1.51 Å", "log10_prefactor": 14.6}, {"step": "cod* → cod(g)", "rev-vdW-DF2": [2.84, 2.84, -11.4, -6.1, -2.4], "r²SCAN+rVV10": [3.3, 3.3, -16.3, -10.1, -5.8], "optB88-vdW": [2.72, 2.72, -10.1, -5.0, -1.5], "RPBE": [0.82, 0.82, 10.1, 11.7, 12.7], "log10_prefactor": 18.9}]}, "the_precursor_alone": {"about": "One dose and purge of the precursor on the clean face at 400 °C, in rev-vdW-DF2's simulation.", "gases_given_off_less_taken_up_per_nm2": {"H2(g)": 8.3, "Ir(EtCp)(cod)(g)": -1.2}, "left_on_each_nm2": {"C*": 1.5, "CCHCHCC*": 1.0, "CCHCHCCCHCHC*": 0.79, "CHCCHCHC*": 0.51, "CCHCHC*": 0.43}, "one_of_its_routes": "Ir(EtCp)(cod)(g) → Ir(s) + CCHCHCCCHCHC* + CHCCHCHC* + 1/2 CCHCHC* + 13/2 H2(g)", "steps": [{"step": "Ir(EtCp)(cod)(g) → Ir(EtCp)(cod)*", "values": "as above"}, {"step": "Ir(EtCp)(cod)* → Ir(cod)* + (EtCp)*", "values": "as above"}, {"step": "Ir(cod)* → Ir(cyclo[CCH2CH2CHCHCH2CH2CH])* + H*", "values": "as above"}, {"step": "Ir(cyclo[CCH2CH2CHCHCH2CH2CH])* → Ir* + cyclo[CCH2CH2CHCHCH2CH2CH]*", "values": "as above"}, {"step": "cyclo[CCH2CH2CHCHCH2CH2CH]* → cyclo[CCCH2CH2CHCHCH2CH2]* + H*", "values": "as above"}, {"step": "cyclo[CCCH2CH2CHCHCH2CH2]* → cyclo[CCCH2CH2CCHCH2CH2]* + H*", "values": "as above"}, {"step": "cyclo[CCCH2CH2CCHCH2CH2]* → cyclo[CCCH2CH2CCCH2CH2]* + H*", "values": "as above"}, {"step": "cyclo[CCCH2CH2CCCH2CH2]* → cyclo[CCCH2CH2CCCH2CH]* + H*", "values": "as above"}, {"step": "cyclo[CCCH2CH2CCCH2CH]* → cyclo[CCCH2CH2CCCHCH]* + H*", "values": "as above"}, {"step": "cyclo[CCCH2CH2CCCHCH]* → cyclo[CCCH2CHCCCHCH]* + H*", "values": "as above"}, {"step": "(EtCp)* → cyclo[C(CH2CH2)CHCHCHCH]* + H*", "values": "as above"}, {"step": "cyclo[C(CH2CH2)CHCHCHCH]* → cyclo[C(CH2CH)CHCHCHCH]* + H*", "values": "as above"}, {"step": "cyclo[CCCH2CHCCCHCH]* → CCH2CHCCCHCHC*", "values": "as above"}, {"step": "cyclo[C(CH2CH)CHCHCHCH]* → cyclo[C(CH2C)CHCHCHCH]* + H*", "values": "as above"}, {"step": "cyclo[C(CH2C)CHCHCHCH]* → CHCHCHCHCCH2C*", "values": "as above"}, {"step": "CCH2CHCCCHCHC* → CCHCHCCCHCHC* + H*", "values": "as above"}, {"step": "CHCHCHCHCCH2C* → CHCCHCHCCH2C* + H*", "values": "as above"}, {"step": "CHCCHCHCCH2C* → CHCCHCHC* + CH2C*", "rev-vdW-DF2": [0.19, 1.16, 2.2, 4.3, 5.7], "r²SCAN+rVV10": [0.15, 1.24, 1.4, 3.6, 5.2], "optB88-vdW": [0.26, 1.11, 2.8, 4.7, 6.1], "RPBE": [0.14, 1.1, 2.9, 4.8, 6.2], "bonds_at_the_saddle": "C–C 2.50 Å", "log10_prefactor": 14.5}, {"step": "CH2C* → CHC* + H*", "values": "as above"}, {"step": "2 CHC* → CCHCHC*", "times": "1/2", "values": "as above"}, {"step": "2 H* → H2*, with no saddle by assumption", "times": "13/2", "values": "as above"}, {"step": "H2* → H2(g)", "times": "13/2", "values": "as above"}, {"step": "Ir* → Ir(s)", "values": "as above"}]}, "by_thermodynamics": {"about": "Each reactant's most favourable overall reaction by itself or with the film, whatever its rate, among the calculated solids and this network's gases, by rev-vdW-DF2's free energy at 300 °C.", "Ir(EtCp)(cod)": {"reaction": "Ir(EtCp)(cod)(g) → Ir(s) + 39/4 C(s) + 21/4 CH4(g)", "electronic energy, and free energy at 200, 300 and 400 °C with each gas at 1 bar, in eV": {"rev-vdW-DF2": [-5.79, -8.85, -9.42, -9.96], "r²SCAN+rVV10": [-5.97, -9.03, -9.59, -10.14], "optB88-vdW": [-5.98, -9.04, -9.61, -10.15], "RPBE": [-5.19, -8.25, -8.82, -9.37]}, "agreement": "The functionals agree on the sign at 300 °C, where they differ by up to 0.79 eV, or 8% of its mean size."}, "H2O": "none"}, "decomposition_in_the_gas": {"method": "Single points in Gaussian bases in our DFT code, on PBE0-D3(BJ) structures, for the single steps that a search with the learned potential OrbMol-v2 found likeliest. Saddles have transition-state theory's rates, and bonds that break without one a ceiling, from rejoining at every collision. The rates are for 10 Pa of the vapour in 100 Pa of N2, and are forward ones alone, so less is lost where the products rejoin. Surfaces, chains and routes of several steps aren't counted, and can be far faster. Against 5 measured rates of silanes' and aluminium alkyls' eliminations at high pressure, the rates were off by a mean factor of 18.1 in ωB97M-V, 19.8 in PBE0-D3(BJ) and 86.0 in r²SCAN-D4. As free-energy barriers, in ωB97M-V, 8 differences between them of over 0.2 eV (0.68 on average) were 29% off, and 100% had the right sign. So ωB97M-V missed our pass mark (tenfold, with differences under 50% off and 85% right in sign). No transition metal's rate was checked, nor the slowing at low pressure. These rates aren't in the simulation.", "Ir(EtCp)(cod)": {"fastest_at_400_°C": "Ir(EtCp)(cod) → Ir(cyclo[C(CH2)CHCHCHCH])(cod) + CH3", "doubts": ["A cyclic diene can pass its hydrogens to the metal and on to another ligand, or lose them as H2, in several steps, which the total lacks."], "log10 of a ceiling on the calculated channels' forward rate per second at 200, 300 and 400 °C": {"ωB97M-V": [-18.6, -12.0, -7.3], "PBE0-D3(BJ)": [-16.9, -10.6, -6.1], "r²SCAN-D4": [-13.4, -7.7, -3.7], "ωB97M(2)": [-18.9, -12.2, -7.5]}}, "H2O": {"fastest_at_400_°C": "H2O → OH + H", "log10 of a ceiling on the calculated channels' forward rate per second at 200, 300 and 400 °C": {"ωB97M-V": [-45.4, -36.0, -29.4], "PBE0-D3(BJ)": [-44.1, -35.0, -28.5], "r²SCAN-D4": [-44.1, -34.9, -28.5], "ωB97M(2)": [-45.7, -36.3, -29.6], "CCSD(T)": [-45.7, -36.3, -29.6]}}}}, "simulated_growth": {"about": "Simulated every 25 °C. Growth is the metal's atoms a nm² in the last cycle, and counts from 0.15. It's unlimited, as in chemical vapour deposition, if it's over 30 or if a dose of the precursor by itself still deposits over a quarter as much after 200 to 1,900 s of it, on the shared steps, which lack any traps or routes that this cycle's add. That deposit may then still be changing, by tenfold or more. What one reactant deposits otherwise is named at about that share, and etching is a net loss of the metal. Such rates assume an endless supply of gas. Self-limited growth needn't be saturated, since the cycle may clear the residues that stop a reactant by itself. A window is where growth is self-limited, the metal's share of the deposit is within 9 at.% of the film's, the precursor doesn't go on depositing with its residues, and no foreign solid is named. One is named only if it's favoured at the end of every dose (in unlimited growth, of the precursor's), among the elements and the incomplete set of compounds, nearly all binary, that were calculated. The face also has to hold over one atom a nm² of each of its foreign elements, even if only in whole ligands, so a solid may be favoured within a window too. Of several, the one that gains most for each of its atoms is named, though another may be more stable. Where the cycles swing, and no solid passes that test in all of them, one that passes it in over half of them is named. Wherever growth passed those tests as self-limited, up to five cycles were also run with the precursor's dose 100 times as long, and likewise with that of any co-reactant with Al or Zn. The precursor's part of a deposit is its metal, and that co-reactant's is all the rest. Unless that part was then under 4.5 atoms a nm², or under 7.5 times the usual growth, whole runs followed with the dose 10 and 100 times as long, and one that swings gives its mean. A rise from one length to the next is steep if each usual dose's length adds over 0.15 atoms a nm², and over a quarter of the usual growth. Growth doesn't count as self-limited where that part passes 45 atoms a nm² (80 for the precursor on a metal, with a co-reactant of Si or B, or with one of Al or Zn where the precursor alone deposits under 0.15) with or after a steep rise, even if it then levels off. Where the hundredfold dose gave under 45, but over 13.5 and over 22.5 times the usual growth, a dose 1,000 times as long was run too, which counts only if its own rise is steep. All those runs start from the clean face, which a longer dose can poison sooner, so a rise can be missed. The amounts are given up to 400 °C, and not for the further runs. All four functionals put every checked deposition from a halide, a carbonyl or RuO4 too far uphill, by about half of its enthalpy's mean size, so a lack of growth, or etching, may be false even where they agree.", "doubt": "The precursor's carbon has no sink in the model's main runs, so any that stays shuts the face, and limits the growth by assumption. A lack of deposition by the precursor alone, or a window's upper end, is therefore no sign that it's stable. In the other limit, if its carbon can also become graphite with no barrier, which may be too easy, the precursor alone first goes on depositing at 325 °C in rev-vdW-DF2. Only bare C atoms and chains become graphite, so any other fragments can jam the face, and delay that by over 100 K. At 275 °C in rev-vdW-DF2; 300 °C in r²SCAN+rVV10; 275 °C in optB88-vdW the cycles don't settle, but swing, and their mean is given. Such swings need the model's uniform layer, and may not be real. Whether rev-vdW-DF2 has a window rests on which adsorbates are assumed to crowd each other.", "rev-vdW-DF2": {"outcomes": {"50 °C": "no growth of Ir", "75 to 250 °C": "no growth of Ir, with solid C favoured", "275 to 650 °C": "self-limited growth"}, "°C": [100, 150, 200, 250, 300, 350, 400], "Ir in a cycle": [0, 0, 0, 0, 1.4, 1.3, 1.1], "Ir from the precursor alone, with no sink for its carbon": [0, 0, 0, 0, 0, 0, 0], "Ir from the precursor alone, if its residues can form solids, and its carbon graphite, with no barrier": [0, 0, 0, 0, 0.019, 6.0, 58], "where_the_layer_swings_from_cycle_to_cycle_so_that_the_last_ones'_mean_is_given": "275 °C", "C left in broken ligands by its first dose": [20, 23, 23, 22, 22, 20, 17], "at_250_°C_where_the_cycles_give_no_growth": {"left_on_each_nm2": {"O*": 7.6, "CCHCHCCCHCHC*": 1.6, "CCHCHC*": 1.3, "CHCCHCHC*": 0.62}, "most_limiting_step": "The face is still slowly filling with C, of which the doses remove less than they bring."}}, "r²SCAN+rVV10": {"outcomes": {"50 to 100 °C": "no growth of Ir", "125 to 275 °C": "no growth of Ir, with solid C favoured", "300 to 650 °C": "self-limited growth"}, "°C": [100, 150, 200, 250, 300, 350, 400], "Ir in a cycle": [0, 0, 0, 0, 0.25, 1.5, 1.4], "Ir from the precursor alone, with no sink for its carbon": [0, 0, 0, 0, 0, 0, 0], "Ir from the precursor alone, if its residues can form solids, and its carbon graphite, with no barrier": [0, 0, 0, 0, 0, 0.46, 2.9], "where_the_layer_swings_from_cycle_to_cycle_so_that_the_last_ones'_mean_is_given": "300 °C", "C left in broken ligands by its first dose": [24, 25, 25, 25, 23, 22, 21], "at_275_°C_where_the_cycles_give_no_growth": {"left_on_each_nm2": {"O*": 7.6, "CCHCHCCCHCHC*": 1.7, "CCHCHCC*": 0.7, "CCHCHC*": 0.65}, "most_limiting_step": "None was confirmed. Making CCHCHC* → 2 CHC* ten times faster both ways raises the growth a few cycles later from 0.00088 to 0.02, the most of 31 tried that pile up no residue, but that gain fades. Over the last 20 of 200 more cycles the mean growth is 0.0014 with that haste, and 0.00089 without. No other step was followed so long."}}, "optB88-vdW": {"outcomes": {"50 °C": "no growth of Ir", "75 to 250 °C": "no growth of Ir, with solid C favoured", "275 to 650 °C": "self-limited growth"}, "°C": [100, 150, 200, 250, 300, 350, 400], "Ir in a cycle": [0, 0, 0, 0, 1.4, 1.4, 1.3], "Ir from the precursor alone, with no sink for its carbon": [0, 0, 0, 0, 0, 0, 0], "Ir from the precursor alone, if its residues can form solids, and its carbon graphite, with no barrier": [0, 0, 0, 0, 0.026, 3.2, 56], "where_the_layer_swings_from_cycle_to_cycle_so_that_the_last_ones'_mean_is_given": "275 °C", "C left in broken ligands by its first dose": [19, 22, 22, 22, 22, 21, 20]}, "RPBE": {"outcomes": {"50 to 650 °C": "no growth of Ir"}, "°C": [100, 150, 200, 250, 300, 350, 400], "Ir in a cycle": [0, 0, 0, 0, 0, 0, 0], "Ir from the precursor alone, with no sink for its carbon": [0, 0, 0, 0, 0, 0, 0], "Ir from the precursor alone, if its residues can form solids, and its carbon graphite, with no barrier": [0, 0, 0, 0, 0, 0, 0], "C left in broken ligands by its first dose": [0, 0, 0, 0, 0, 0, 0.0069], "at_400_°C_where_the_cycles_give_no_growth": {"left_on_each_nm2": {"O*": 7.4}, "most_limiting_step": "Ir(EtCp)(cod)* → Ir(cod)* + (EtCp)*, in the dose and purge of Ir(EtCp)(cod). Its barrier on the bare face is 0.26 eV. Made ten times faster both ways, it raises the growth a few cycles later from 0.00046 to 0.0043, the most of 41 tried that pile up no residue. Over the last 20 of 200 more cycles the mean growth is 0.0043 with that haste, and 0.00046 without."}}, "rev-vdW-DF2, if every adsorbate crowds every other": {"50 °C": "no growth of Ir", "75 to 625 °C": "no growth of Ir, with solid C favoured", "650 °C": "self-limited growth"}}, "one_simulated_cycle": {"about": "Cycle 3 of rev-vdW-DF2's simulation at 350 °C, on each nm². Only the largest amounts are given.", "doses": [{"dose": "Ir(EtCp)(cod)", "gases_given_off_less_taken_up": {"H2O(g)": 7.7, "H2(g)": 1.5, "Ir(EtCp)(cod)(g)": -1.3}, "left_after_its_purge": {"CCHCHCCCHCHC*": 1.2, "CCHCHC*": 0.99, "CCHCHCC*": 0.7, "C*": 0.68, "CHCCHCHC*": 0.41}}, {"dose": "H2O", "gases_given_off_less_taken_up": {"H2(g)": 52, "H2O(g)": -48, "CO2(g)": 20}, "left_after_its_purge": {"O*": 7.7}}]}, "simulated_window_up_to_400_°C": {"rev-vdW-DF2": "275 to 400 °C", "r²SCAN+rVV10": "300 to 400 °C", "optB88-vdW": "275 to 400 °C", "RPBE": "none", "agreement": "The functionals disagree on whether there is one.", "rev-vdW-DF2, if every adsorbate crowds every other": "none", "rev-vdW-DF2, if the steps whose tops weren't found have no barrier": "275 to 400 °C", "what the precursor's own deposition leaves of each window if its carbon can also become graphite with no barrier": {"rev-vdW-DF2": "275 to 300 °C", "r²SCAN+rVV10": "300 to 325 °C", "optB88-vdW": "275 to 300 °C"}, "caveat": "Within rev-vdW-DF2's window, a long dose of the precursor by itself favours solid C. It might go on decomposing on that solid, which the model can't show, so a real window may end far lower.", "solids_within_a_cycle": "At 350 °C rev-vdW-DF2 favours solid C after Ir(EtCp)(cod), by 0.74 eV an atom. The model keeps such atoms on top, for another dose to remove, so a real film may be less pure, or that solid."}}